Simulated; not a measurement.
{"formula": "Sr2Pd5As3", "space_group": "Ibam", "property": "electric field gradients and quadrupole couplings", "method": {"name": "r²SCAN", "program": "dft", "known_error": "In our tests on 74 crystals, 83 quadrupole couplings of various elements lay typically 10% from the measured ones, and within 25% four times in five, though small ones can be far off."}, "notes": ["The gradients are for atoms at rest. Vzz is the tensor's principal value of largest size. A coupling is the size of eQVzz/h, for the isotope's tabulated quadrupole moment Q (Stone, IAEA, INDC(NDS)-0833, 2021). A site's number counts its element's sites in the structure's order."], "caution": "Some of these results are doubtful; see the notes after them.", "values": {"sites": {"Sr": {"Vzz_1e21_V_per_m2": -1.33, "asymmetry": 0.65, "isotope": "87Sr", "quadrupole_coupling_size_MHz": 9.79, "highest_NQR_line_MHz": 1.57}, "Pd1": {"Vzz_1e21_V_per_m2": null}, "Pd2": {"Vzz_1e21_V_per_m2": null}, "Pd3": {"Vzz_1e21_V_per_m2": null}, "As1": {"Vzz_1e21_V_per_m2": 8.02, "asymmetry": 0.84, "Vzz_axis": "along c", "isotope": "75As", "quadrupole_coupling_size_MHz": 60.3, "highest_NQR_line_MHz": 33.5}, "As2": {"Vzz_1e21_V_per_m2": 1.82, "asymmetry": 0.69, "Vzz_axis": "at 65° to its shortest bond (to Pd)", "isotope": "75As", "quadrupole_coupling_size_MHz": 13.7, "highest_NQR_line_MHz": 7.38}}}, "structure": {"cell": {"a": 9.996, "b": 12.527, "c": 6.389}, "sites": [["Sr", "8j", 0.2449, 0.3728, 0], ["Pd", "4a", 0, 0, 0.25], ["Pd", "8g", 0, 0.2262, 0.25], ["Pd", "8j", 0.1191, 0.6179, 0], ["As", "4b", 0.5, 0, 0.25], ["As", "8j", 0.1339, 0.1222, 0]], "relaxed_in": "r²SCAN", "starting_structure": "a calculated one from the Alexandria database"}, "ground_state": {"method": "r²SCAN", "program": "dft", "energy_above_hull_meV_per_atom": 50, "magnetic_order": "none"}, "notes_on_the_results": {"notes": ["In 10²¹ V/m², Vzz comes out as −3.54 (asymmetry 0.56) at Pd1, +5.66 (asymmetry 0.34) at Pd2 and +1.99 (asymmetry 0.82) at Pd3. That isn't given as a value, since it's what is left of large parts that cancel, on which our codes have disagreed.", "At As2, a coarser mesh of k-points changes the gradient by 6%.", "By Löwdin's projections, As1's p orbital along the axis of Vzz holds 1.08 electrons, and the two across it 1.25 each on average; As2's p orbital along the axis of Vzz holds 1.19 electrons, and the two across it 1.23 each on average. These counts move charge from anions to cations, so they compare only between sites with like neighbours, and to about 0.03 electron. In our tests an imbalance of under 0.2 electron followed the gradient poorly.", "At Sr, a coarser mesh of k-points may change the gradient by up to a quarter, or by 0.04 × 10²¹ V/m² where it is small.", "Where the asymmetry is near 1, Vzz's sign and axis say little."]}, "run_times": {"this_property": ["r²SCAN single point with electric field gradients, 2 runs (20 atoms): 14 s (256 k-points) and 80 s (540 k-points) on 16 vCPUs.", "r²SCAN single point (20 atoms, 256 k-points): 42 s on 16 vCPUs (Intel Xeon).", "Together these used 36 vCPU-minutes."]}}